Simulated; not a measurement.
{"material": "ScZn on AlN(10-10)", "family": "contacts to nitride semiconductors", "design": {"semiconductor": "AlN", "face": "(10-10)", "contact": "ScZn"}, "name": "ScZn on AlN(10-10)", "semiconductor": "AlN", "semiconductor_face": "(10-10)", "contact": "ScZn", "contact_structure": "relaxed from COD 1527719", "contact_space_group": "Pm-3m", "spin": "none, so any magnetic order is left out", "terminating_element": null, "segregated_element": null, "method": "Periodic cells of alternating semiconductor and contact, each with two interfaces and its own orientation of the contact, which takes the strain. The learned potential PET-MAD chose each cell's endings and arrangement. Our DFT code then relaxed all but the semiconductor's middle in r²SCAN (PAW, 480 eV). A barrier joins r²SCAN's Fermi level to the bulk's HSE06 band edges through the electrostatic potential in that middle, with spin–orbit coupling in the valence edge. It and the interface energy are means of the cell's two interfaces. The interface energy is against the bulk semiconductor and the strained contact, whose strain energy is the learned potential's, at the chemical potentials given, which are in the middle of any range that is left free, and against the pure element for any added atoms. That with no reservoir has each cell at the potentials that favour it least, of those that the two crystals allow. A relaxation has settled once its forces are under 0.12 eV/Å and the next step promises under 0.03 eV, or once they are under 0.35 eV/Å and two steps have gained under 0.03 eV.", "check_against_measurements": {"summary": "This method failed its comparison with measurements on such contacts. Against published electron barriers of 13 contacts on GaN and AlN, it was 1.16 eV off (root mean square), though studies of n-type and p-type layers differ by more than that among themselves. Within one study, the difference between two contacts was 1.00 eV off, which is worse than the 0.42 eV of predicting none. AlGaN₂, BN, most compounds and interface energies are unchecked. That comparison came before the search was made to favour stoichiometric faces, and a rerun of most of its cases was still worse than predicting none. The calculated gaps of GaN and AlN are 3.15 and 5.61 eV, against a measured 3.43 (Liu et al., MRS Proceedings) and 6.02 (Physical Review B 82, 075208, 2010). So these values are this method's, and aren't known to be a real contact's.", "properties": {}}, "notes": ["every interface is clean and at 0 K; the search lets the outer 3 to 4 Å of each crystal mix, which for a reactive metal can take up most or all of the contact, as that may be only 11 Å thick", "the search is short and can miss the lowest arrangement, and the barriers have no image lowering or band bending", "the k-mesh is shifted to leave out the zone's centre, so states at a band's very edge aren't sampled; a negative barrier means that the Fermi level lies in the band, and its size is rough", "VASP supplied the band edges' small steps from the k-mesh to the true extrema, and the spin–orbit shift", "in choosing the cells, any more or less N than a stoichiometric face has was priced at whichever end of the semiconductor's range of chemical potentials favours it least"], "caution": "Some of these results are doubtful; see the notes after them.", "electron_barrier_eV": 2.42, "hole_barrier_eV": 3.19, "hse06_band_gap_eV": 5.61, "interface_energy_J_per_m2": 0.82, "interface_energy_with_no_reservoir_J_per_m2": 1.35, "values_are": "means over the cells", "cells_without_a_result": 0, "barrier_standard_error_eV": 0.27, "barrier_standard_error_is": "from these cells' scatter", "chemical_potentials_against_the_elements_eV": {"Al": -1.63, "N": -1.63, "Sc": -0.43, "Zn": -0.43}, "cells": [{"contact_face": "(110)", "contact_strains_percent": [5.6, -6.7], "area_angstrom2": 30.9, "formula": "Al36N36Sc12Zn12", "electron_barrier_eV": 2.77, "hole_barrier_eV": 2.84, "interface_energy_J_per_m2": 1.01, "k_mesh": [6, 6, 1], "largest_force_eV_per_angstrom": 0.095, "relaxation_settled": true, "thickest_mixed_layer_angstrom": 0.0, "contact_atoms": 24, "contact_atoms_over_3.6_angstrom_from_the_semiconductors": 16, "structure_from_the_learned_potential": {"lattice_angstrom": [[3.106, 4.974, 0.0], [-3.106, 4.974, 0.0], [1.543, 0.011, 38.848]], "species": ["Sc", "Sc", "Zn", "Zn", "Zn", "Zn", "Sc", "Sc", "Al", "Al", "N", "N", "N", "N", "Al", "Al", "N", "N", "Al", "Al", "N", "N", "Al", "Al", "Al", "N", "Al", "N", "Al", "N", "Al", "N", "Al", "N", "Al", "N", "Al", "N", "Al", "N", "Al", "N", "Al", "N", "Al", "N", "Al", "N", "Al", "N", "Al", "N", "Al", "N", "Al", "N", "Al", "N", "Al", "N", "Al", "N", "Al", "N", "Al", "Al", "N", "N", "Al", "Al", "N", "N", "Al", "Al", "N", "N", "N", "N", "Al", "Al", "Sc", "Sc", "Zn", "Zn", "Zn", "Zn", "Sc", "Sc", "Sc", "Zn", "Sc", "Zn", "Sc", "Zn", "Sc", "Zn"], "cartesian_positions_angstrom": [[-0.003, 9.772, -15.885], [-0.003, 4.802, -15.883], [-1.558, 7.23, -15.706], [1.551, 7.23, -15.706], [-1.559, 5.328, -13.598], [1.551, 5.328, -13.598], [-0.005, 7.742, -13.255], [-0.005, 2.77, -13.255], [-0.002, 9.972, -11.214], [-0.002, 4.998, -11.214], [-0.001, 8.07, -11.212], [-0.001, 3.096, -11.212], [1.551, 5.583, -10.317], [-1.555, 5.583, -10.317], [-1.554, 7.475, -10.312], [1.552, 7.475, -10.312], [1.552, 3.084, -8.531], [-1.554, 3.084, -8.531], [1.552, 4.979, -8.502], [-1.554, 4.979, -8.502], [-0.001, 5.573, -7.628], [-0.001, 0.6, -7.628], [-0.001, 7.472, -7.618], [-0.001, 2.498, -7.618], [0.0, 4.987, -5.82], [-0.0, 3.088, -5.836], [0.0, 0.013, -5.82], [-0.0, 8.062, -5.836], [-1.553, 2.501, -4.931], [1.553, 5.576, -4.931], [1.553, 2.501, -4.931], [-1.553, 5.576, -4.931], [1.553, 4.988, -3.138], [1.553, 3.089, -3.138], [-1.553, 4.988, -3.138], [-1.553, 3.089, -3.138], [0.0, 2.501, -2.242], [0.0, 0.602, -2.242], [0.0, 7.475, -2.242], [0.0, 5.576, -2.242], [0.0, 0.014, -0.448], [0.0, 8.062, -0.448], [0.0, 4.988, -0.448], [0.0, 3.089, -0.448], [1.553, 2.501, 0.448], [-1.553, 5.576, 0.448], [-1.553, 2.501, 0.448], [1.553, 5.576, 0.448], [-1.553, 4.988, 2.242], [-1.553, 3.089, 2.242], [1.553, 4.988, 2.242], [1.553, 3.089, 2.242], [0.0, 7.475, 3.138], [0.0, 5.576, 3.138], [0.0, 2.501, 3.138], [0.0, 0.602, 3.138], [0.0, 4.988, 4.931], [0.0, 3.089, 4.931], [0.0, 0.014, 4.931], [0.0, 8.062, 4.931], [-1.553, 2.501, 5.82], [1.553, 5.576, 5.836], [1.553, 2.501, 5.82], [-1.553, 5.576, 5.836], [-1.552, 4.987, 7.618], [1.554, 4.987, 7.618], [1.554, 3.088, 7.627], [-1.552, 3.088, 7.627], [0.002, 7.468, 8.502], [0.002, 2.495, 8.502], [0.0, 5.574, 8.531], [0.0, 0.6, 8.531], [0.002, 4.991, 10.311], [0.002, 9.964, 10.311], [0.002, 8.072, 10.316], [0.002, 3.099, 10.316], [-1.552, 5.586, 11.212], [1.554, 5.586, 11.212], [1.555, 7.489, 11.214], [-1.551, 7.489, 11.214], [1.545, 5.258, 13.253], [-1.561, 5.257, 13.253], [-0.01, 2.844, 13.598], [-0.011, 7.818, 13.598], [-0.007, 4.756, 15.706], [-0.008, 9.729, 15.706], [1.544, 7.3, 15.882], [-1.562, 7.299, 15.883], [1.544, 4.878, 18.162], [-0.009, 2.404, 18.293], [-1.562, 4.878, 18.162], [-0.009, 7.378, 18.293], [-1.565, 7.364, 20.685], [-0.011, 9.864, 20.555], [1.541, 7.363, 20.685], [-0.011, 4.89, 20.555]]}, "structure_relaxed_in_r2scan": {"lattice_angstrom": [[3.106, 4.974, 0.0], [-3.106, 4.974, 0.0], [1.548, 0.098, 38.914]], "species": ["Sc", "Sc", "Zn", "Zn", "Zn", "Zn", "Sc", "Sc", "Al", "Al", "N", "N", "N", "N", "Al", "Al", "N", "N", "Al", "Al", "N", "N", "Al", "Al", "Al", "N", "Al", "N", "Al", "N", "Al", "N", "Al", "N", "Al", "N", "Al", "N", "Al", "N", "Al", "N", "Al", "N", "Al", "N", "Al", "N", "Al", "N", "Al", "N", "Al", "N", "Al", "N", "Al", "N", "Al", "N", "Al", "N", "Al", "N", "Al", "Al", "N", "N", "Al", "Al", "N", "N", "Al", "Al", "N", "N", "N", "N", "Al", "Al", "Sc", "Sc", "Zn", "Zn", "Zn", "Zn", "Sc", "Sc", "Sc", "Zn", "Sc", "Zn", "Sc", "Zn", "Sc", "Zn"], "cartesian_positions_angstrom": [[-0.002, 9.662, -15.994], [-0.002, 4.691, -15.993], [-1.556, 7.11, -15.686], [1.553, 7.11, -15.686], [-1.556, 5.363, -13.651], [1.553, 5.363, -13.651], [-0.002, 7.792, -13.26], [-0.002, 2.82, -13.26], [-0.0, 9.996, -11.229], [-0.0, 5.023, -11.228], [-0.0, 8.094, -11.207], [-0.0, 3.122, -11.207], [1.553, 5.6, -10.3], [-1.553, 5.6, -10.3], [-1.553, 7.494, -10.33], [1.553, 7.494, -10.33], [1.553, 3.095, -8.522], [-1.553, 3.095, -8.522], [1.553, 4.991, -8.514], [-1.553, 4.991, -8.514], [-0.0, 5.58, -7.619], [-0.0, 0.606, -7.619], [-0.0, 7.479, -7.628], [-0.0, 2.506, -7.628], [-0.0, 4.988, -5.829], [-0.0, 3.09, -5.829], [-0.0, 0.015, -5.829], [-0.0, 8.063, -5.829], [-1.553, 2.501, -4.931], [1.553, 5.576, -4.931], [1.553, 2.501, -4.931], [-1.553, 5.576, -4.931], [1.553, 4.988, -3.138], [1.553, 3.089, -3.138], [-1.553, 4.988, -3.138], [-1.553, 3.089, -3.138], [0.0, 2.501, -2.242], [0.0, 0.602, -2.242], [0.0, 7.475, -2.242], [0.0, 5.576, -2.242], [0.0, 0.014, -0.448], [0.0, 8.062, -0.448], [0.0, 4.988, -0.448], [0.0, 3.089, -0.448], [1.553, 2.501, 0.448], [-1.553, 5.576, 0.448], [-1.553, 2.501, 0.448], [1.553, 5.576, 0.448], [-1.553, 4.988, 2.242], [-1.553, 3.089, 2.242], [1.553, 4.988, 2.242], [1.553, 3.089, 2.242], [0.0, 7.475, 3.138], [0.0, 5.576, 3.138], [0.0, 2.501, 3.138], [0.0, 0.602, 3.138], [0.0, 4.988, 4.931], [0.0, 3.089, 4.931], [0.0, 0.014, 4.931], [0.0, 8.062, 4.931], [-1.553, 2.503, 5.829], [1.553, 5.578, 5.828], [1.553, 2.503, 5.829], [-1.553, 5.578, 5.828], [-1.553, 4.996, 7.627], [1.553, 4.996, 7.627], [1.553, 3.097, 7.618], [-1.553, 3.097, 7.618], [-0.0, 7.482, 8.513], [-0.0, 2.508, 8.513], [-0.0, 5.586, 8.521], [-0.0, 0.612, 8.521], [-0.001, 5.013, 10.329], [-0.001, 9.987, 10.329], [-0.001, 8.094, 10.298], [-0.0, 3.12, 10.298], [-1.554, 5.616, 11.204], [1.552, 5.616, 11.204], [1.552, 7.517, 11.226], [-1.553, 7.517, 11.226], [1.548, 5.32, 13.259], [-1.558, 5.32, 13.259], [-0.006, 2.89, 13.646], [-0.006, 7.864, 13.646], [-0.006, 4.65, 15.683], [-0.006, 9.624, 15.683], [1.547, 7.206, 15.988], [-1.559, 7.206, 15.988], [1.547, 4.782, 18.144], [-0.007, 2.305, 18.383], [-1.559, 4.782, 18.145], [-0.006, 7.278, 18.383], [-1.56, 7.332, 20.765], [-0.007, 9.84, 20.528], [1.546, 7.331, 20.765], [-0.007, 4.866, 20.528]]}}, {"contact_face": "(100)", "contact_strains_percent": [5.6, -1.1], "area_angstrom2": 46.3, "formula": "Al54N56Sc20Zn16", "electron_barrier_eV": 2.62, "hole_barrier_eV": 2.99, "interface_energy_J_per_m2": 0.7, "rough_electron_barriers_at_the_semiconductors_upper_and_lower_faces_from_the_field_in_its_middle_eV": [2.57, 2.67], "k_mesh": [6, 4, 1], "largest_force_eV_per_angstrom": 0.085, "relaxation_settled": true, "thickest_mixed_layer_angstrom": 0.7, "contact_atoms": 36, "contact_atoms_over_3.6_angstrom_from_the_semiconductors": 22, "structure_from_the_learned_potential": {"lattice_angstrom": [[0.0, 4.974, 0.0], [-9.318, 0.0, 0.0], [2.627, -0.288, 39.869]], "species": ["Sc", "Sc", "Sc", "Sc", "Zn", "Zn", "Zn", "Zn", "Sc", "Sc", "Al", "Sc", "N", "Sc", "Al", "N", "Al", "N", "Al", "Al", "N", "N", "N", "N", "Al", "N", "Al", "Al", "Al", "Al", "N", "N", "Al", "N", "N", "N", "N", "Al", "Al", "Al", "Al", "N", "Al", "N", "Al", "N", "Al", "N", "Al", "N", "Al", "N", "Al", "N", "Al", "N", "Al", "N", "Al", "N", "Al", "N", "Al", "N", "Al", "N", "Al", "N", "Al", "N", "Al", "N", "Al", "N", "Al", "N", "Al", "N", "Al", "N", "Al", "N", "Al", "N", "Al", "N", "Al", "N", "Al", "N", "Al", "N", "Al", "N", "Al", "N", "Al", "N", "Al", "N", "Al", "Al", "Al", "N", "N", "N", "N", "Al", "N", "Al", "Al", "N", "Al", "Al", "N", "N", "N", "Al", "N", "Al", "N", "N", "Sc", "Sc", "Sc", "Sc", "Zn", "Zn", "Zn", "Zn", "Sc", "Sc", "Sc", "Sc", "Zn", "Zn", "Zn", "Zn", "Sc", "Sc", "Sc", "Sc", "Zn", "Zn", "Zn", "Zn"], "cartesian_positions_angstrom": [[-6.872, 0.996, -17.514], [-2.337, 0.973, -17.505], [-9.236, 3.876, -17.371], [-4.594, 3.807, -17.131], [-9.247, 1.477, -16.254], [-4.646, 1.473, -15.864], [-2.11, 2.946, -15.655], [-7.077, 3.02, -15.657], [-1.668, 0.327, -14.365], [-7.521, 0.45, -14.3], [-4.808, 0.067, -13.834], [-9.244, 2.782, -13.286], [-9.253, 0.423, -13.174], [-3.33, 2.592, -13.103], [-6.209, 2.82, -13.065], [-3.196, 0.449, -12.977], [-9.317, 5.01, -11.292], [-0.002, 3.098, -11.248], [-6.211, 4.974, -11.182], [-3.108, 4.977, -11.163], [-6.211, 3.088, -11.168], [-3.116, 3.091, -11.13], [-7.774, 0.604, -10.36], [-1.532, 0.602, -10.343], [-7.782, 2.497, -10.321], [-4.674, 0.602, -10.303], [-1.538, 2.497, -10.308], [-4.666, 2.49, -10.258], [-7.771, 4.978, -8.523], [-1.542, 4.98, -8.522], [-7.768, 3.082, -8.54], [-1.546, 3.083, -8.528], [-4.666, 4.976, -8.487], [-4.666, 3.084, -8.496], [-3.1, 0.597, -7.635], [-9.314, 0.6, -7.635], [-6.225, 0.599, -7.63], [-9.317, 2.498, -7.618], [-3.098, 2.497, -7.613], [-6.223, 2.496, -7.61], [-6.215, 0.014, -5.82], [-6.215, 3.089, -5.832], [-3.103, 0.014, -5.823], [-3.104, 3.089, -5.834], [0.001, 0.014, -5.825], [0.001, 3.088, -5.837], [-7.765, 2.501, -4.931], [-7.765, 0.602, -4.931], [-4.659, 2.501, -4.931], [-4.659, 0.602, -4.931], [-1.553, 2.501, -4.931], [-1.553, 0.602, -4.931], [-4.659, 0.014, -3.138], [-4.659, 3.089, -3.138], [-1.553, 0.014, -3.138], [-1.553, 3.089, -3.138], [-7.765, 0.014, -3.138], [-7.765, 3.089, -3.138], [-6.212, 2.501, -2.242], [-6.212, 0.602, -2.242], [-3.106, 2.501, -2.242], [-3.106, 0.602, -2.242], [0.0, 2.501, -2.242], [0.0, 0.602, -2.242], [-3.106, 0.014, -0.448], [-3.106, 3.089, -0.448], [0.0, 0.014, -0.448], [0.0, 3.089, -0.448], [-6.212, 0.014, -0.448], [-6.212, 3.089, -0.448], [-4.659, 2.501, 0.448], [-4.659, 0.602, 0.448], [-1.553, 2.501, 0.448], [-1.553, 0.602, 0.448], [-7.765, 2.501, 0.448], [-7.765, 0.602, 0.448], [-1.553, 0.014, 2.242], [-1.553, 3.089, 2.242], [-7.765, 0.014, 2.242], [-7.765, 3.089, 2.242], [-4.659, 0.014, 2.242], [-4.659, 3.089, 2.242], [-3.106, 2.501, 3.138], [-3.106, 0.602, 3.138], [0.0, 2.501, 3.138], [0.0, 0.602, 3.138], [-6.212, 2.501, 3.138], [-6.212, 0.602, 3.138], [0.0, 0.014, 4.931], [0.0, 3.089, 4.931], [-6.212, 0.014, 4.931], [-6.212, 3.089, 4.931], [-3.106, 0.014, 4.931], [-3.106, 3.089, 4.931], [-1.55, 2.5, 5.81], [-1.551, 0.605, 5.824], [-7.763, 2.503, 5.83], [-7.765, 0.601, 5.85], [-4.662, 2.502, 5.82], [-4.663, 0.603, 5.846], [-1.547, 4.979, 7.586], [-7.756, 4.983, 7.632], [-4.674, 4.987, 7.629], [-1.541, 3.088, 7.613], [-4.665, 3.089, 7.624], [-7.762, 3.085, 7.648], [-3.084, 0.611, 8.496], [-3.1, 2.504, 8.48], [-0.014, 0.594, 8.529], [-0.003, 2.491, 8.523], [-6.204, 2.505, 8.544], [-6.224, 0.602, 8.58], [-3.068, 4.988, 10.237], [-0.026, 4.958, 10.271], [-3.128, 3.111, 10.263], [-0.013, 3.067, 10.327], [-6.132, 3.114, 10.354], [-6.221, 5.005, 10.391], [-4.602, 0.615, 11.168], [-4.606, 2.515, 11.23], [-7.848, 0.442, 11.375], [-1.569, 0.395, 11.45], [-7.717, 2.618, 11.532], [-1.613, 2.64, 11.55], [-9.259, 0.27, 12.987], [-3.741, 0.238, 12.982], [-4.311, 2.741, 14.001], [-9.033, 2.795, 14.263], [-6.587, 1.057, 14.297], [-1.901, 1.214, 14.782], [-6.593, 3.431, 15.711], [-2.034, 3.602, 15.839], [-4.373, 0.776, 16.036], [-8.833, 0.666, 16.06], [-6.615, 1.135, 17.622], [-4.284, 3.196, 17.658], [-1.951, 1.184, 17.547], [-8.983, 3.134, 17.536], [-6.656, 3.53, 19.146], [-4.277, 0.786, 19.202], [-1.947, 3.535, 19.26], [-8.967, 0.783, 19.216], [-6.625, 1.168, 20.829], [-4.295, 3.163, 20.79], [-1.973, 1.174, 20.858], [-8.961, 3.14, 20.858]]}, "structure_relaxed_in_r2scan": {"lattice_angstrom": [[0.0, 4.974, 0.0], [-9.318, 0.0, 0.0], [2.637, -0.213, 39.862]], "species": ["Sc", "Sc", "Sc", "Sc", "Zn", "Zn", "Zn", "Zn", "Sc", "Sc", "Al", "Sc", "N", "Sc", "Al", "N", "Al", "N", "Al", "Al", "N", "N", "N", "N", "Al", "N", "Al", "Al", "Al", "Al", "N", "N", "Al", "N", "N", "N", "N", "Al", "Al", "Al", "Al", "N", "Al", "N", "Al", "N", "Al", "N", "Al", "N", "Al", "N", "Al", "N", "Al", "N", "Al", "N", "Al", "N", "Al", "N", "Al", "N", "Al", "N", "Al", "N", "Al", "N", "Al", "N", "Al", "N", "Al", "N", "Al", "N", "Al", "N", "Al", "N", "Al", "N", "Al", "N", "Al", "N", "Al", "N", "Al", "N", "Al", "N", "Al", "N", "Al", "N", "Al", "N", "Al", "Al", "Al", "N", "N", "N", "N", "Al", "N", "Al", "Al", "N", "Al", "Al", "N", "N", "N", "Al", "N", "Al", "N", "N", "Sc", "Sc", "Sc", "Sc", "Zn", "Zn", "Zn", "Zn", "Sc", "Sc", "Sc", "Sc", "Zn", "Zn", "Zn", "Zn", "Sc", "Sc", "Sc", "Sc", "Zn", "Zn", "Zn", "Zn"], "cartesian_positions_angstrom": [[-6.865, 0.934, -17.508], [-2.358, 0.904, -17.498], [-9.243, 3.873, -17.429], [-4.606, 3.76, -17.158], [-9.255, 1.462, -16.285], [-4.689, 1.435, -15.847], [-2.089, 2.939, -15.679], [-7.082, 3.015, -15.711], [-1.637, 0.333, -14.362], [-7.504, 0.462, -14.319], [-4.803, 0.083, -13.785], [-9.208, 2.746, -13.253], [-9.223, 0.501, -13.139], [-3.297, 2.62, -13.126], [-6.157, 2.839, -13.079], [-3.158, 0.445, -12.976], [-9.308, 5.028, -11.284], [-0.004, 3.121, -11.226], [-6.213, 4.988, -11.211], [-3.099, 4.982, -11.169], [-6.216, 3.103, -11.151], [-3.117, 3.098, -11.127], [-7.769, 0.62, -10.34], [-1.529, 0.616, -10.329], [-7.779, 2.512, -10.325], [-4.67, 0.609, -10.303], [-1.543, 2.51, -10.319], [-4.67, 2.501, -10.278], [-7.769, 4.991, -8.536], [-1.542, 4.99, -8.532], [-7.771, 3.093, -8.522], [-1.546, 3.092, -8.515], [-4.665, 4.985, -8.51], [-4.665, 3.091, -8.49], [-3.101, 0.603, -7.63], [-9.314, 0.606, -7.625], [-6.221, 0.604, -7.623], [-9.317, 2.505, -7.622], [-3.101, 2.504, -7.622], [-6.222, 2.503, -7.618], [-6.214, 0.014, -5.83], [-6.214, 3.09, -5.823], [-3.104, 0.015, -5.833], [-3.105, 3.089, -5.825], [0.001, 0.015, -5.833], [0.0, 3.09, -5.826], [-7.765, 2.501, -4.931], [-7.765, 0.602, -4.931], [-4.659, 2.501, -4.931], [-4.659, 0.602, -4.931], [-1.553, 2.501, -4.931], [-1.553, 0.602, -4.931], [-4.659, 0.014, -3.138], [-4.659, 3.089, -3.138], [-1.553, 0.014, -3.138], [-1.553, 3.089, -3.138], [-7.765, 0.014, -3.138], [-7.765, 3.089, -3.138], [-6.212, 2.501, -2.242], [-6.212, 0.602, -2.242], [-3.106, 2.501, -2.242], [-3.106, 0.602, -2.242], [0.0, 2.501, -2.242], [0.0, 0.602, -2.242], [-3.106, 0.014, -0.448], [-3.106, 3.089, -0.448], [0.0, 0.014, -0.448], [0.0, 3.089, -0.448], [-6.212, 0.014, -0.448], [-6.212, 3.089, -0.448], [-4.659, 2.501, 0.448], [-4.659, 0.602, 0.448], [-1.553, 2.501, 0.448], [-1.553, 0.602, 0.448], [-7.765, 2.501, 0.448], [-7.765, 0.602, 0.448], [-1.553, 0.014, 2.242], [-1.553, 3.089, 2.242], [-7.765, 0.014, 2.242], [-7.765, 3.089, 2.242], [-4.659, 0.014, 2.242], [-4.659, 3.089, 2.242], [-3.106, 2.501, 3.138], [-3.106, 0.602, 3.138], [0.0, 2.501, 3.138], [0.0, 0.602, 3.138], [-6.212, 2.501, 3.138], [-6.212, 0.602, 3.138], [0.0, 0.014, 4.931], [0.0, 3.089, 4.931], [-6.212, 0.014, 4.931], [-6.212, 3.089, 4.931], [-3.106, 0.014, 4.931], [-3.106, 3.089, 4.931], [-1.551, 2.5, 5.82], [-1.551, 0.604, 5.813], [-7.763, 2.503, 5.842], [-7.764, 0.6, 5.84], [-4.663, 2.501, 5.831], [-4.662, 0.601, 5.836], [-1.55, 4.98, 7.593], [-7.758, 4.986, 7.64], [-4.676, 4.988, 7.64], [-1.545, 3.089, 7.605], [-4.668, 3.089, 7.618], [-7.761, 3.086, 7.641], [-3.087, 0.611, 8.485], [-3.101, 2.505, 8.494], [-0.016, 0.598, 8.512], [-0.006, 2.495, 8.536], [-6.207, 2.508, 8.561], [-6.225, 0.605, 8.568], [-3.076, 4.991, 10.247], [-0.032, 4.96, 10.27], [-3.127, 3.112, 10.252], [-0.019, 3.071, 10.308], [-6.136, 3.118, 10.349], [-6.225, 5.012, 10.401], [-4.608, 0.63, 11.156], [-4.606, 2.525, 11.239], [-7.853, 0.464, 11.336], [-1.575, 0.413, 11.412], [-7.73, 2.631, 11.546], [-1.614, 2.664, 11.57], [-9.259, 0.294, 12.982], [-3.756, 0.264, 12.99], [-4.294, 2.758, 14.018], [-9.046, 2.813, 14.211], [-6.579, 1.021, 14.328], [-1.903, 1.214, 14.79], [-6.595, 3.412, 15.708], [-2.014, 3.628, 15.884], [-4.379, 0.73, 16.063], [-8.824, 0.662, 16.073], [-6.614, 1.177, 17.618], [-4.265, 3.15, 17.698], [-1.95, 1.234, 17.535], [-8.979, 3.108, 17.592], [-6.649, 3.579, 19.113], [-4.268, 0.747, 19.206], [-1.934, 3.577, 19.271], [-8.962, 0.753, 19.217], [-6.625, 1.244, 20.839], [-4.288, 3.137, 20.736], [-1.968, 1.227, 20.842], [-8.936, 3.108, 20.802]]}}, {"contact_face": "(100)", "contact_strains_percent": [-0.4, -6.7], "area_angstrom2": 61.8, "formula": "Al68N72Sc30Zn24", "electron_barrier_eV": 1.63, "hole_barrier_eV": 3.98, "interface_energy_J_per_m2": 0.43, "k_mesh": [4, 4, 1], "largest_force_eV_per_angstrom": 0.097, "relaxation_settled": true, "thickest_mixed_layer_angstrom": 0.0, "contact_atoms": 54, "contact_atoms_over_3.6_angstrom_from_the_semiconductors": 34, "structure_from_the_learned_potential": {"lattice_angstrom": [[6.212, 0.0, 0.0], [0.0, 9.947, 0.0], [-1.643, 2.487, 39.648]], "species": ["Zn", "Zn", "Zn", "Zn", "Zn", "Zn", "Sc", "Sc", "Sc", "Sc", "Sc", "Sc", "N", "N", "N", "N", "Al", "Al", "N", "N", "N", "N", "Al", "Al", "Al", "Al", "Al", "Al", "N", "N", "Al", "Al", "N", "N", "N", "N", "N", "N", "Al", "Al", "Al", "Al", "Al", "N", "Al", "N", "Al", "N", "Al", "N", "Al", "N", "Al", "N", "Al", "N", "Al", "N", "Al", "N", "Al", "N", "Al", "N", "Al", "N", "Al", "N", "Al", "N", "Al", "N", "Al", "N", "Al", "N", "Al", "N", "Al", "N", "Al", "N", "Al", "N", "Al", "N", "Al", "N", "Al", "N", "Al", "N", "Al", "N", "Al", "N", "Al", "N", "Al", "N", "Al", "N", "Al", "N", "Al", "N", "Al", "N", "Al", "N", "Al", "N", "Al", "N", "Al", "N", "Al", "N", "Al", "N", "Al", "N", "Al", "Al", "Al", "Al", "N", "N", "N", "N", "N", "N", "Al", "Al", "N", "N", "Al", "Al", "Al", "Al", "Al", "Al", "N", "N", "N", "N", "Al", "Al", "N", "N", "N", "N", "Sc", "Sc", "Sc", "Sc", "Sc", "Sc", "Zn", "Zn", "Zn", "Zn", "Zn", "Zn", "Sc", "Sc", "Sc", "Sc", "Sc", "Sc", "Zn", "Zn", "Zn", "Zn", "Zn", "Zn", "Sc", "Sc", "Sc", "Sc", "Sc", "Sc", "Zn", "Zn", "Zn", "Zn", "Zn", "Zn", "Sc", "Sc", "Sc", "Sc", "Sc", "Sc"], "cartesian_positions_angstrom": [[0.072, 8.67, -14.708], [3.179, 8.67, -14.708], [3.146, 1.307, -14.492], [0.04, 1.307, -14.492], [0.041, 5.116, -14.294], [3.146, 5.116, -14.294], [4.686, 3.127, -12.999], [1.58, 3.127, -12.999], [4.7, 7.05, -12.929], [1.594, 7.05, -12.929], [3.1, 10.003, -11.621], [6.206, 10.003, -11.621], [6.208, 7.868, -11.355], [3.102, 7.868, -11.355], [3.105, 3.046, -11.271], [-0.0, 3.046, -11.271], [3.113, 4.979, -11.222], [0.007, 4.979, -11.222], [1.546, 0.581, -10.378], [4.652, 0.581, -10.378], [1.558, 5.563, -10.341], [4.664, 5.563, -10.342], [1.551, 2.454, -10.261], [4.657, 2.454, -10.26], [4.655, 7.477, -10.26], [1.549, 7.477, -10.26], [1.55, 9.96, -8.542], [4.657, 9.961, -8.542], [1.553, 3.078, -8.524], [4.658, 3.079, -8.524], [1.554, 4.972, -8.498], [4.66, 4.972, -8.498], [4.657, 8.063, -8.523], [1.552, 8.063, -8.523], [3.104, 0.593, -7.648], [-0.002, 0.595, -7.648], [0.001, 5.574, -7.639], [3.106, 5.573, -7.639], [3.105, 2.485, -7.602], [6.211, 2.486, -7.602], [-0.001, 7.472, -7.602], [3.105, 7.471, -7.601], [3.106, 0.015, -5.821], [3.106, 8.063, -5.841], [3.106, 4.986, -5.813], [3.106, 3.089, -5.842], [6.212, 0.015, -5.822], [6.212, 8.063, -5.84], [6.212, 4.987, -5.813], [6.212, 3.089, -5.842], [1.553, 7.475, -4.931], [1.553, 5.576, -4.931], [1.553, 2.501, -4.931], [1.553, 0.602, -4.931], [4.659, 7.475, -4.931], [4.659, 5.576, -4.931], [4.659, 2.501, -4.931], [4.659, 0.602, -4.931], [4.659, 0.014, -3.138], [4.659, 8.062, -3.138], [4.659, 4.988, -3.138], [4.659, 3.089, -3.138], [1.553, 0.014, -3.138], [1.553, 8.062, -3.138], [1.553, 4.988, -3.138], [1.553, 3.089, -3.138], [3.106, 7.475, -2.242], [3.106, 5.576, -2.242], [3.106, 2.501, -2.242], [3.106, 0.602, -2.242], [6.212, 7.475, -2.242], [6.212, 5.576, -2.242], [6.212, 2.501, -2.242], [6.212, 0.602, -2.242], [6.212, 0.014, -0.448], [6.212, 8.062, -0.448], [6.212, 4.988, -0.448], [6.212, 3.089, -0.448], [3.106, 0.014, -0.448], [3.106, 8.062, -0.448], [3.106, 4.988, -0.448], [3.106, 3.089, -0.448], [4.659, 7.475, 0.448], [4.659, 5.576, 0.448], [4.659, 2.501, 0.448], [4.659, 0.602, 0.448], [1.553, 7.475, 0.448], [1.553, 5.576, 0.448], [1.553, 2.501, 0.448], [1.553, 0.602, 0.448], [1.553, 0.014, 2.242], [1.553, 8.062, 2.242], [1.553, 4.988, 2.242], [1.553, 3.089, 2.242], [4.659, 0.014, 2.242], [4.659, 8.062, 2.242], [4.659, 4.988, 2.242], [4.659, 3.089, 2.242], [6.212, 7.475, 3.138], [6.212, 5.576, 3.138], [6.212, 2.501, 3.138], [6.212, 0.602, 3.138], [3.106, 7.475, 3.138], [3.106, 5.576, 3.138], [3.106, 2.501, 3.138], [3.106, 0.602, 3.138], [3.106, 0.014, 4.931], [3.106, 8.062, 4.931], [3.106, 4.988, 4.931], [3.106, 3.089, 4.931], [6.212, 0.014, 4.931], [6.212, 8.062, 4.931], [6.212, 4.988, 4.931], [6.212, 3.089, 4.931], [1.553, 7.474, 5.813], [1.553, 5.577, 5.842], [1.553, 2.503, 5.821], [1.553, 0.604, 5.84], [4.659, 7.474, 5.813], [4.658, 5.577, 5.842], [4.659, 2.503, 5.821], [4.658, 0.604, 5.84], [4.66, 9.959, 7.601], [1.554, 9.959, 7.6], [4.66, 4.972, 7.602], [1.554, 4.972, 7.602], [1.553, 8.061, 7.639], [4.659, 8.061, 7.639], [4.66, 3.081, 7.647], [1.555, 3.081, 7.647], [6.212, 0.603, 8.521], [3.107, 0.603, 8.521], [3.106, 7.46, 8.499], [6.212, 7.46, 8.499], [0.0, 5.567, 8.524], [3.106, 5.567, 8.524], [3.108, 2.501, 8.541], [0.002, 2.501, 8.541], [0.003, 9.964, 10.259], [3.109, 9.964, 10.259], [0.002, 4.94, 10.26], [3.108, 4.94, 10.26], [3.105, 8.049, 10.342], [6.211, 8.049, 10.342], [3.11, 3.067, 10.374], [0.004, 3.067, 10.374], [4.657, 7.462, 11.222], [1.552, 7.462, 11.222], [4.659, 5.53, 11.272], [1.553, 5.53, 11.272], [4.66, 0.41, 11.355], [1.555, 0.41, 11.354], [4.664, 2.544, 11.618], [1.558, 2.544, 11.618], [6.197, 9.532, 12.926], [3.091, 9.534, 12.927], [6.199, 5.607, 13.003], [3.093, 5.607, 13.003], [1.538, 7.605, 14.294], [4.643, 7.605, 14.294], [4.642, 3.794, 14.496], [1.536, 3.794, 14.496], [4.628, 1.209, 14.708], [1.517, 1.209, 14.708], [3.082, 2.614, 16.559], [3.079, 9.222, 16.207], [3.087, 5.867, 16.146], [6.188, 2.616, 16.562], [6.185, 9.222, 16.208], [6.193, 5.868, 16.146], [4.633, 4.399, 18.126], [4.632, 0.814, 18.115], [4.633, 7.531, 17.955], [1.529, 4.399, 18.126], [1.527, 0.814, 18.115], [1.528, 7.531, 17.955], [3.077, 2.596, 19.824], [3.079, 9.131, 19.823], [3.08, 5.995, 19.825], [6.183, 2.596, 19.824], [6.185, 9.131, 19.822], [6.185, 5.995, 19.824], [4.63, 4.4, 21.522], [4.63, 0.813, 21.532], [4.63, 7.533, 21.689], [1.523, 4.401, 21.522], [1.524, 0.813, 21.532], [1.523, 7.533, 21.689], [3.076, 2.617, 23.088], [3.077, 9.222, 23.438], [3.072, 5.868, 23.501], [6.182, 2.617, 23.088], [6.182, 9.222, 23.438], [6.178, 5.868, 23.501]]}, "structure_relaxed_in_r2scan": {"lattice_angstrom": [[6.212, 0.0, 0.0], [0.0, 9.947, 0.0], [-1.596, 2.493, 39.452]], "species": ["Zn", "Zn", "Zn", "Zn", "Zn", "Zn", "Sc", "Sc", "Sc", "Sc", "Sc", "Sc", "N", "N", "N", "N", "Al", "Al", "N", "N", "N", "N", "Al", "Al", "Al", "Al", "Al", "Al", "N", "N", "Al", "Al", "N", "N", "N", "N", "N", "N", "Al", "Al", "Al", "Al", "Al", "N", "Al", "N", "Al", "N", "Al", "N", "Al", "N", "Al", "N", "Al", "N", "Al", "N", "Al", "N", "Al", "N", "Al", "N", "Al", "N", "Al", "N", "Al", "N", "Al", "N", "Al", "N", "Al", "N", "Al", "N", "Al", "N", "Al", "N", "Al", "N", "Al", "N", "Al", "N", "Al", "N", "Al", "N", "Al", "N", "Al", "N", "Al", "N", "Al", "N", "Al", "N", "Al", "N", "Al", "N", "Al", "N", "Al", "N", "Al", "N", "Al", "N", "Al", "N", "Al", "N", "Al", "N", "Al", "N", "Al", "Al", "Al", "Al", "N", "N", "N", "N", "N", "N", "Al", "Al", "N", "N", "Al", "Al", "Al", "Al", "Al", "Al", "N", "N", "N", "N", "Al", "Al", "N", "N", "N", "N", "Sc", "Sc", "Sc", "Sc", "Sc", "Sc", "Zn", "Zn", "Zn", "Zn", "Zn", "Zn", "Sc", "Sc", "Sc", "Sc", "Sc", "Sc", "Zn", "Zn", "Zn", "Zn", "Zn", "Zn", "Sc", "Sc", "Sc", "Sc", "Sc", "Sc", "Zn", "Zn", "Zn", "Zn", "Zn", "Zn", "Sc", "Sc", "Sc", "Sc", "Sc", "Sc"], "cartesian_positions_angstrom": [[0.019, 8.66, -14.626], [3.132, 8.66, -14.626], [3.133, 1.322, -14.428], [0.02, 1.322, -14.428], [0.02, 5.073, -14.294], [3.123, 5.073, -14.294], [4.683, 3.068, -12.992], [1.577, 3.064, -12.993], [4.673, 7.002, -12.912], [1.567, 7.005, -12.913], [3.105, 10.014, -11.673], [6.211, 10.014, -11.673], [6.214, 7.876, -11.326], [3.107, 7.876, -11.326], [3.107, 3.089, -11.21], [0.001, 3.089, -11.21], [3.11, 5.008, -11.233], [0.005, 5.008, -11.233], [1.552, 0.594, -10.384], [4.658, 0.594, -10.383], [1.557, 5.586, -10.307], [4.663, 5.586, -10.308], [1.553, 2.472, -10.26], [4.658, 2.472, -10.26], [4.66, 7.492, -10.264], [1.554, 7.492, -10.264], [1.553, 9.973, -8.579], [4.659, 9.973, -8.579], [1.554, 3.086, -8.498], [4.659, 3.086, -8.498], [1.554, 4.984, -8.517], [4.66, 4.984, -8.518], [4.66, 8.078, -8.508], [1.554, 8.078, -8.508], [3.106, 0.6, -7.646], [0.0, 0.6, -7.646], [0.001, 5.581, -7.624], [3.107, 5.581, -7.624], [3.106, 2.491, -7.608], [6.212, 2.491, -7.608], [0.001, 7.482, -7.614], [3.107, 7.482, -7.614], [3.106, 0.017, -5.841], [3.106, 8.064, -5.829], [3.106, 4.989, -5.827], [3.106, 3.09, -5.827], [6.212, 0.017, -5.841], [6.212, 8.064, -5.829], [6.212, 4.989, -5.827], [6.212, 3.09, -5.827], [1.553, 7.475, -4.931], [1.553, 5.576, -4.931], [1.553, 2.501, -4.931], [1.553, 0.602, -4.931], [4.659, 7.475, -4.931], [4.659, 5.576, -4.931], [4.659, 2.501, -4.931], [4.659, 0.602, -4.931], [4.659, 0.014, -3.138], [4.659, 8.062, -3.138], [4.659, 4.988, -3.138], [4.659, 3.089, -3.138], [1.553, 0.014, -3.138], [1.553, 8.062, -3.138], [1.553, 4.988, -3.138], [1.553, 3.089, -3.138], [3.106, 7.475, -2.242], [3.106, 5.576, -2.242], [3.106, 2.501, -2.242], [3.106, 0.602, -2.242], [6.212, 7.475, -2.242], [6.212, 5.576, -2.242], [6.212, 2.501, -2.242], [6.212, 0.602, -2.242], [6.212, 0.014, -0.448], [6.212, 8.062, -0.448], [6.212, 4.988, -0.448], [6.212, 3.089, -0.448], [3.106, 0.014, -0.448], [3.106, 8.062, -0.448], [3.106, 4.988, -0.448], [3.106, 3.089, -0.448], [4.659, 7.475, 0.448], [4.659, 5.576, 0.448], [4.659, 2.501, 0.448], [4.659, 0.602, 0.448], [1.553, 7.475, 0.448], [1.553, 5.576, 0.448], [1.553, 2.501, 0.448], [1.553, 0.602, 0.448], [1.553, 0.014, 2.242], [1.553, 8.062, 2.242], [1.553, 4.988, 2.242], [1.553, 3.089, 2.242], [4.659, 0.014, 2.242], [4.659, 8.062, 2.242], [4.659, 4.988, 2.242], [4.659, 3.089, 2.242], [6.212, 7.475, 3.138], [6.212, 5.576, 3.138], [6.212, 2.501, 3.138], [6.212, 0.602, 3.138], [3.106, 7.475, 3.138], [3.106, 5.576, 3.138], [3.106, 2.501, 3.138], [3.106, 0.602, 3.138], [3.106, 0.014, 4.931], [3.106, 8.062, 4.931], [3.106, 4.988, 4.931], [3.106, 3.089, 4.931], [6.212, 0.014, 4.931], [6.212, 8.062, 4.931], [6.212, 4.988, 4.931], [6.212, 3.089, 4.931], [1.553, 7.476, 5.829], [1.553, 5.577, 5.828], [1.553, 2.504, 5.843], [1.553, 0.604, 5.83], [4.659, 7.476, 5.829], [4.659, 5.577, 5.828], [4.659, 2.504, 5.843], [4.659, 0.604, 5.83], [4.658, 9.969, 7.617], [1.552, 9.969, 7.617], [4.658, 4.978, 7.612], [1.552, 4.978, 7.612], [1.552, 8.068, 7.626], [4.658, 8.068, 7.626], [4.658, 3.087, 7.649], [1.553, 3.087, 7.649], [6.211, 0.618, 8.513], [3.105, 0.618, 8.513], [3.104, 7.471, 8.52], [6.21, 7.471, 8.521], [-0.001, 5.573, 8.503], [3.105, 5.573, 8.503], [3.106, 2.514, 8.582], [-0.0, 2.514, 8.582], [-0.001, 9.979, 10.269], [3.104, 9.979, 10.269], [-0.0, 4.96, 10.267], [3.106, 4.961, 10.267], [3.102, 8.073, 10.311], [6.208, 8.073, 10.311], [3.106, 3.082, 10.388], [0.0, 3.082, 10.388], [4.654, 7.497, 11.238], [1.549, 7.497, 11.238], [4.658, 5.577, 11.218], [1.552, 5.577, 11.218], [4.657, 0.417, 11.332], [1.551, 0.417, 11.332], [4.659, 2.556, 11.678], [1.553, 2.556, 11.678], [6.2, 9.494, 12.923], [3.094, 9.498, 12.924], [6.192, 5.562, 13.002], [3.086, 5.557, 13.004], [1.539, 7.566, 14.311], [4.641, 7.566, 14.311], [4.644, 3.813, 14.442], [1.528, 3.813, 14.442], [4.644, 1.206, 14.639], [1.53, 1.205, 14.639], [3.086, 2.612, 16.47], [3.086, 9.226, 16.154], [3.088, 5.868, 16.14], [6.192, 2.612, 16.477], [6.192, 9.224, 16.155], [6.194, 5.868, 16.14], [4.637, 4.362, 18.124], [4.637, 0.811, 18.038], [4.637, 7.559, 17.854], [1.535, 4.362, 18.124], [1.534, 0.811, 18.038], [1.535, 7.559, 17.854], [3.085, 2.559, 19.736], [3.085, 9.147, 19.74], [3.085, 6.019, 19.74], [6.191, 2.559, 19.738], [6.191, 9.147, 19.737], [6.191, 6.019, 19.736], [4.639, 4.361, 21.35], [4.639, 0.812, 21.439], [4.64, 7.56, 21.62], [1.53, 4.361, 21.35], [1.531, 0.812, 21.439], [1.53, 7.56, 21.62], [3.086, 2.614, 22.997], [3.085, 9.224, 23.318], [3.082, 5.869, 23.331], [6.192, 2.614, 23.003], [6.191, 9.227, 23.319], [6.188, 5.869, 23.33]]}}, {"contact_face": "(110)", "contact_strains_percent": [5.6, -6.7], "area_angstrom2": 46.3, "formula": "Al53N53Sc18Zn19", "electron_barrier_eV": 2.67, "hole_barrier_eV": 2.94, "interface_energy_J_per_m2": 1.13, "rough_electron_barriers_at_the_semiconductors_upper_and_lower_faces_from_the_field_in_its_middle_eV": [2.53, 2.8], "k_mesh": [6, 4, 1], "largest_force_eV_per_angstrom": 0.09, "relaxation_settled": true, "thickest_mixed_layer_angstrom": 1.6, "contact_atoms": 37, "contact_atoms_over_3.6_angstrom_from_the_semiconductors": 21, "structure_from_the_learned_potential": {"lattice_angstrom": [[3.106, 4.974, 0.0], [-6.212, 4.974, 0.0], [-2.702, 3.071, 38.627]], "species": ["Zn", "Zn", "Sc", "Zn", "Sc", "Sc", "Zn", "Zn", "Zn", "Sc", "Sc", "Al", "Sc", "N", "N", "Al", "N", "Al", "Al", "N", "Al", "Al", "N", "N", "N", "Al", "N", "N", "Al", "Al", "N", "N", "N", "Al", "Al", "Al", "Al", "N", "Al", "N", "Al", "N", "Al", "N", "Al", "N", "Al", "N", "Al", "N", "Al", "N", "Al", "N", "Al", "N", "Al", "N", "Al", "N", "Al", "N", "Al", "N", "Al", "N", "Al", "N", "Al", "N", "Al", "N", "Al", "N", "Al", "N", "Al", "N", "Al", "N", "Al", "N", "Al", "N", "Al", "N", "Al", "N", "Al", "N", "Al", "N", "Al", "N", "Al", "N", "Al", "Al", "Al", "N", "N", "N", "Al", "N", "Al", "Al", "N", "N", "N", "N", "N", "Al", "Al", "Al", "Al", "N", "Al", "N", "Sc", "Zn", "Sc", "Sc", "Zn", "Zn", "Zn", "Sc", "Sc", "Sc", "Zn", "Zn", "Zn", "Sc", "Zn", "Sc", "Zn", "Sc", "Zn", "Sc", "Zn", "Sc", "Zn", "Sc", "Zn"], "cartesian_positions_angstrom": [[-0.762, 4.146, -16.14], [0.281, 0.762, -16.01], [1.763, 3.262, -15.848], [-1.796, 7.34, -15.897], [-2.287, 1.662, -15.824], [-3.29, 4.877, -15.434], [-1.081, 5.46, -13.818], [-5.131, 5.479, -13.621], [1.603, 5.228, -13.596], [-0.126, 2.904, -13.29], [-2.899, 7.854, -13.273], [-3.04, 2.734, -13.211], [-3.11, 5.125, -11.48], [-3.092, 3.028, -11.317], [-0.008, 3.106, -11.225], [0.01, 4.993, -11.193], [-3.105, 7.971, -11.219], [-3.131, 9.919, -11.195], [-1.551, 2.496, -10.337], [1.554, 5.572, -10.324], [-1.516, 7.477, -10.311], [1.518, 2.487, -10.312], [-1.489, 5.603, -10.293], [-4.736, 5.581, -10.292], [-1.561, 3.077, -8.55], [-1.552, 4.978, -8.51], [-1.543, 8.064, -8.536], [1.55, 3.087, -8.535], [1.551, 4.981, -8.496], [-4.663, 4.985, -8.501], [-3.104, 5.575, -7.63], [-0.005, 0.599, -7.619], [-0.001, 5.569, -7.621], [-3.104, 7.472, -7.624], [-0.005, 2.497, -7.621], [0.001, 7.467, -7.617], [-3.105, 4.989, -5.822], [-3.105, 3.09, -5.838], [-0.001, 0.012, -5.817], [-3.105, 8.061, -5.84], [0.0, 4.985, -5.818], [-0.002, 3.088, -5.839], [-1.553, 7.475, -4.931], [-1.553, 5.576, -4.931], [1.553, 2.501, -4.931], [-4.659, 5.576, -4.931], [-1.553, 2.501, -4.931], [1.553, 5.576, -4.931], [-1.553, 4.988, -3.138], [-1.553, 3.089, -3.138], [-4.659, 4.988, -3.138], [-1.553, 8.062, -3.138], [1.553, 4.988, -3.138], [1.553, 3.089, -3.138], [-3.106, 2.501, -2.242], [0.0, 5.576, -2.242], [-3.106, 7.475, -2.242], [-3.106, 5.576, -2.242], [0.0, 2.501, -2.242], [0.0, 0.602, -2.242], [0.0, 4.988, -0.448], [0.0, 3.089, -0.448], [-3.106, 4.988, -0.448], [-3.106, 3.089, -0.448], [0.0, 0.014, -0.448], [-3.106, 8.062, -0.448], [-1.553, 2.501, 0.448], [1.553, 5.576, 0.448], [-1.553, 7.475, 0.448], [-1.553, 5.576, 0.448], [1.553, 2.501, 0.448], [-4.659, 5.576, 0.448], [1.553, 4.988, 2.242], [1.553, 3.089, 2.242], [-1.553, 4.988, 2.242], [-1.553, 3.089, 2.242], [-4.659, 4.988, 2.242], [-1.553, 8.062, 2.242], [0.0, 2.501, 3.138], [0.0, 0.602, 3.138], [-3.106, 2.501, 3.138], [0.0, 5.576, 3.138], [-3.106, 7.475, 3.138], [-3.106, 5.576, 3.138], [0.0, 0.014, 4.931], [-3.106, 8.062, 4.931], [0.0, 4.988, 4.931], [0.0, 3.089, 4.931], [-3.106, 4.988, 4.931], [-3.106, 3.089, 4.931], [1.553, 2.5, 5.815], [-4.661, 5.576, 5.84], [-1.553, 2.503, 5.82], [1.552, 5.577, 5.841], [-1.551, 7.474, 5.816], [-1.551, 5.575, 5.841], [1.553, 4.98, 7.619], [-4.659, 4.984, 7.62], [-1.55, 4.988, 7.624], [-1.548, 8.061, 7.619], [1.551, 3.085, 7.619], [-1.551, 3.093, 7.627], [-3.102, 7.469, 8.479], [-3.105, 5.576, 8.53], [-0.003, 2.498, 8.5], [0.004, 7.478, 8.509], [-0.015, 0.601, 8.544], [0.016, 5.582, 8.548], [-3.091, 8.072, 10.29], [0.042, 3.108, 10.282], [-3.159, 3.093, 10.303], [-3.134, 4.983, 10.31], [0.032, 4.984, 10.328], [-3.108, 9.963, 10.332], [-4.641, 7.514, 11.158], [-4.664, 5.633, 11.182], [-1.572, 7.446, 11.196], [-1.554, 5.497, 11.218], [-1.554, 2.673, 11.542], [1.602, 5.12, 12.811], [-4.972, 5.477, 13.205], [-1.245, 5.463, 13.278], [-3.048, 7.658, 13.521], [-3.605, 3.203, 13.602], [0.445, 3.104, 13.786], [-1.764, 2.196, 15.269], [2.349, 4.035, 15.701], [-3.052, 5.351, 15.754], [-1.39, 7.731, 15.923], [-0.325, 4.691, 15.924], [0.747, 1.571, 16.012], [0.216, 3.126, 18.227], [-3.436, 7.203, 17.905], [-0.888, 6.21, 18.194], [1.735, 5.752, 17.819], [-5.014, 4.714, 18.154], [-2.44, 3.6, 17.9], [-1.905, 2.082, 20.428], [0.742, 1.552, 20.656], [-2.94, 5.445, 20.326], [-0.367, 4.476, 20.726], [2.28, 3.97, 20.327], [-1.394, 7.972, 20.534]]}, "structure_relaxed_in_r2scan": {"lattice_angstrom": [[3.106, 4.974, 0.0], [-6.212, 4.974, 0.0], [-2.707, 3.152, 38.537]], "species": ["Zn", "Zn", "Sc", "Zn", "Sc", "Sc", "Zn", "Zn", "Zn", "Sc", "Sc", "Al", "Sc", "N", "N", "Al", "N", "Al", "Al", "N", "Al", "Al", "N", "N", "N", "Al", "N", "N", "Al", "Al", "N", "N", "N", "Al", "Al", "Al", "Al", "N", "Al", "N", "Al", "N", "Al", "N", "Al", "N", "Al", "N", "Al", "N", "Al", "N", "Al", "N", "Al", "N", "Al", "N", "Al", "N", "Al", "N", "Al", "N", "Al", "N", "Al", "N", "Al", "N", "Al", "N", "Al", "N", "Al", "N", "Al", "N", "Al", "N", "Al", "N", "Al", "N", "Al", "N", "Al", "N", "Al", "N", "Al", "N", "Al", "N", "Al", "N", "Al", "Al", "Al", "N", "N", "N", "Al", "N", "Al", "Al", "N", "N", "N", "N", "N", "Al", "Al", "Al", "Al", "N", "Al", "N", "Sc", "Zn", "Sc", "Sc", "Zn", "Zn", "Zn", "Sc", "Sc", "Sc", "Zn", "Zn", "Zn", "Sc", "Zn", "Sc", "Zn", "Sc", "Zn", "Sc", "Zn", "Sc", "Zn", "Sc", "Zn"], "cartesian_positions_angstrom": [[-0.736, 4.262, -16.113], [0.207, 0.461, -15.96], [1.665, 3.021, -15.79], [-1.854, 7.085, -15.895], [-2.22, 1.736, -15.792], [-3.322, 4.702, -15.291], [-1.137, 5.553, -13.837], [-5.116, 5.646, -13.591], [1.623, 5.255, -13.616], [-0.192, 3.023, -13.282], [-2.882, 7.959, -13.298], [-3.032, 2.686, -13.156], [-3.097, 5.129, -11.522], [-3.082, 3.036, -11.277], [-0.012, 3.151, -11.212], [0.006, 5.035, -11.184], [-3.089, 8.001, -11.222], [-3.126, 9.944, -11.214], [-1.541, 2.517, -10.333], [1.564, 5.592, -10.307], [-1.518, 7.489, -10.317], [1.527, 2.51, -10.344], [-1.498, 5.615, -10.271], [-4.729, 5.6, -10.295], [-1.556, 3.089, -8.528], [-1.552, 4.989, -8.516], [-1.542, 8.078, -8.524], [1.554, 3.095, -8.533], [1.554, 4.991, -8.511], [-4.658, 5.0, -8.523], [-3.104, 5.585, -7.624], [-0.001, 0.606, -7.614], [0.002, 5.576, -7.613], [-3.102, 7.483, -7.636], [0.002, 2.504, -7.63], [0.002, 7.476, -7.624], [-3.106, 4.992, -5.833], [-3.105, 3.091, -5.828], [-0.0, 0.015, -5.828], [-3.106, 8.062, -5.831], [0.001, 4.987, -5.827], [0.0, 3.089, -5.829], [-1.553, 7.475, -4.931], [-1.553, 5.576, -4.931], [1.553, 2.501, -4.931], [-4.659, 5.576, -4.931], [-1.553, 2.501, -4.931], [1.553, 5.576, -4.931], [-1.553, 4.988, -3.138], [-1.553, 3.089, -3.138], [-4.659, 4.988, -3.138], [-1.553, 8.062, -3.138], [1.553, 4.988, -3.138], [1.553, 3.089, -3.138], [-3.106, 2.501, -2.242], [0.0, 5.576, -2.242], [-3.106, 7.475, -2.242], [-3.106, 5.576, -2.242], [0.0, 2.501, -2.242], [0.0, 0.602, -2.242], [0.0, 4.988, -0.448], [0.0, 3.089, -0.448], [-3.106, 4.988, -0.448], [-3.106, 3.089, -0.448], [0.0, 0.014, -0.448], [-3.106, 8.062, -0.448], [-1.553, 2.501, 0.448], [1.553, 5.576, 0.448], [-1.553, 7.475, 0.448], [-1.553, 5.576, 0.448], [1.553, 2.501, 0.448], [-4.659, 5.576, 0.448], [1.553, 4.988, 2.242], [1.553, 3.089, 2.242], [-1.553, 4.988, 2.242], [-1.553, 3.089, 2.242], [-4.659, 4.988, 2.242], [-1.553, 8.062, 2.242], [0.0, 2.501, 3.138], [0.0, 0.602, 3.138], [-3.106, 2.501, 3.138], [0.0, 5.576, 3.138], [-3.106, 7.475, 3.138], [-3.106, 5.576, 3.138], [0.0, 0.014, 4.931], [-3.106, 8.062, 4.931], [0.0, 4.988, 4.931], [0.0, 3.089, 4.931], [-3.106, 4.988, 4.931], [-3.106, 3.089, 4.931], [1.552, 2.498, 5.826], [-4.661, 5.573, 5.832], [-1.554, 2.503, 5.831], [1.553, 5.576, 5.83], [-1.553, 7.474, 5.827], [-1.552, 5.574, 5.833], [1.547, 4.981, 7.622], [-4.664, 4.984, 7.63], [-1.557, 4.989, 7.634], [-1.556, 8.06, 7.616], [1.547, 3.083, 7.614], [-1.557, 3.093, 7.624], [-3.11, 7.471, 8.506], [-3.112, 5.574, 8.525], [-0.009, 2.498, 8.52], [-0.001, 7.48, 8.528], [-0.018, 0.6, 8.528], [0.007, 5.583, 8.526], [-3.099, 8.081, 10.296], [0.04, 3.113, 10.282], [-3.175, 3.091, 10.302], [-3.149, 4.983, 10.329], [0.027, 4.988, 10.322], [-3.121, 9.973, 10.336], [-4.649, 7.534, 11.193], [-4.689, 5.646, 11.167], [-1.58, 7.447, 11.224], [-1.552, 5.492, 11.196], [-1.565, 2.717, 11.595], [1.6, 5.202, 12.938], [-4.98, 5.539, 13.214], [-1.304, 5.475, 13.276], [-3.081, 7.622, 13.571], [-3.64, 3.219, 13.599], [0.456, 3.195, 13.817], [-1.735, 2.154, 15.148], [2.447, 4.132, 15.728], [-3.054, 5.265, 15.732], [-1.373, 7.65, 15.915], [-0.305, 4.65, 15.898], [0.829, 1.7, 15.984], [0.28, 3.188, 18.217], [-3.388, 7.221, 17.801], [-0.904, 6.15, 18.194], [1.758, 5.859, 17.773], [-4.942, 4.785, 18.116], [-2.397, 3.489, 17.832], [-1.917, 1.992, 20.397], [0.789, 1.713, 20.634], [-2.921, 5.442, 20.339], [-0.324, 4.334, 20.735], [2.393, 4.038, 20.209], [-1.352, 7.977, 20.615]]}}], "notes_on_the_results": {"notes": ["in 1 of its 4 cells the two crystals have mixed, so the interface isn't abrupt: the barrier there is that of the mixed layer found, and not of the contact's own crystal and face, and the interface energy includes the heat of that reaction, as far as this thin cell and short search let it go", "the search could add or remove atoms at the chemical potentials given, as if from a reservoir, and the interface energy includes what that gained; had the two crystals been their only source, with pure elements left over, the same cells would give 1.35 J/m², or less if those elements reacted in turn"]}, "run_times": ["structure search with the learned potential PET-MAD, 4 runs (96 to 194 atoms): 304 to 823 s each on 16 vCPUs (AMD EPYC, Intel Xeon).", "r²SCAN relaxation in our DFT code, 4 runs (96 to 194 atoms): 133 to 294 s each on 16 vCPUs (AMD EPYC, Intel Xeon).", "r²SCAN single point in our DFT code (96 atoms): 446 s on 16 vCPUs (Intel Xeon).", "r²SCAN single point in our DFT code, 3 runs (143 to 194 atoms): 233 to 325 s each on 16 vCPUs (Intel Xeon)."]}